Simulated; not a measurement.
{"formula": "Cu2Cr2O7", "space_group": "C2/c", "property": "magnetic ground state among collinear orders", "method": {"name": "r²SCAN+U (U = 1 eV on Cr)", "program": "dft", "known_error": "On oxides and halides with a U in our tests, it told rightly whether a magnet has a net moment or is an antiferromagnet in 158 of 184, missed measured ordered moments by 0.3 μB on average, and gave an order to 10 of 11 that really have none. Its competing phases and elements may have used any of our builds. Put on one zero, their energies agreed within 0.13 meV per atom in nine of ten, but about one magnetic run in fifty ended in another state."}, "notes": ["The moments are spins alone, and a site's is that within a sphere whose radius is about 0.4 of its atom's shortest bond.", "A label such as O1 counts that element's sites, in the structure's order.", "The polarisation is averaged over about 0.1 eV, and is negative since it favours the spin of the negative moments.", "r²SCAN binds monovalent Cu in oxides too weakly against divalent Cu and the metal, by about 0.1 eV for each Cu atom in our test against measurement. So it makes Cu₂O unstable against CuO and Cu, though the real one is stable."], "caution": "Some of these results are doubtful; see the notes after them.", "structure": {"cell": {"a": 7.367, "b": 8.114, "c": 9.984, "beta": 111.37}, "sites": [["Cu", "8f", 0.1926, 0.0713, 0.4861], ["Cr", "8f", 0.2409, 0.2627, 0.7924], ["O", "4e", 0, 0.6763, 0.25], ["O", "8f", 0.1209, 0.087, 0.1047], ["O", "8f", 0.2196, 0.2558, 0.3638], ["O", "8f", 0.218, 0.4088, 0.1157]], "relaxed_in": "r²SCAN+U (U = 1 eV on Cr)", "starting_structure": "a guess, made by putting other elements into another crystal's structure, and relaxing or resizing it with learned potentials"}, "values": {"magnetic_order": "ferrimagnetic", "kind_of_order_is_decided_in_this_method": true, "net_moment_μB_per_formula_unit": 0.0, "site_moments_μB": {"Cu": 0.5, "Cr": -0.63, "O1": 0.06, "O2": 0.1, "O3": 0.11, "O4": 0.07}, "spin_polarisation_at_fermi_level_percent": -100, "whole_band_gap_of_the_insulating_spin_eV": 1.86, "list_of_orders": [{"order": "the ground state's order (spins opposed in none of the Cu–Cu pairs at 3.01 Å, none at 3.17 Å, all of the Cr–Cu pairs at 3.26 Å, all at 3.33 Å, none of the Cr–Cr pairs at 3.34 Å and all of the Cr–Cu pairs at 3.42 Å)", "energy_meV_per_magnetic_atom": 0}, {"order": "spins opposed in all of the Cu–Cu pairs at 3.01 Å, none at 3.17 Å, all of the Cr–Cu pairs at 3.26 Å, none at 3.33 Å, none of the Cr–Cr pairs at 3.34 Å and none of the Cr–Cu pairs at 3.42 Å", "energy_meV_per_magnetic_atom": 16.9}, {"order": "spins opposed in none of the Cu–Cu pairs at 3.01 Å, all at 3.17 Å, all of the Cr–Cu pairs at 3.26 Å, all at 3.33 Å, all of the Cr–Cr pairs at 3.34 Å and all of the Cr–Cu pairs at 3.42 Å", "energy_meV_per_magnetic_atom": 17.3}]}, "ground_state": {"method": "r²SCAN+U", "program": "dft", "energy_above_hull_meV_per_atom": 62}, "notes_on_the_results": {"notes": ["By their coarse meshes of k-points, the list's energies can be several meV off.", "Another structure of this formula, one built by analogy in space group P-1, lies 26 meV per atom below the crystal.", "Spins are parallel out to 3.17 Å, and opposed in all of the Cr–Cu pairs at 3.26 Å and in all at 3.28 Å. The pairs that O bridges at over 140° are Cr–O–Cr at 3.34 Å (147°), all parallel; and Cr–O–Cu at 3.42 Å (148°), all opposed.", "This is the lowest state found from 57 collinear starts. The list's distances and energies, per Cu or Cr atom, are from rougher runs with fewer k-points, on the structure relaxed from parallel spins. Some spins of a parallel start turned over by themselves, so there is no relaxed parallel state to compare with. The list leaves out further states, from +22 up.", "The electrons with a U may settle in several states, and this is the lowest that a search found in this cell.", "It is a half-metal, with its gap in the spin of the positive moments.", "The crystal comes out as a metal with its U, which suits insulators: a U favours moments, and an order of charges or orbitals that would open a gap can be missed."]}}